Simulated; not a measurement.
{"step": "SiClF2* → SiClF* + F*", "face": "Mo₅Si₃(110)", "about": "Part of a network of reactions for the thermal atomic layer deposition of Mo5Si3 on itself. The slab was cut from the crystal at rev-vdW-DF2's lattice (a = 9.661, c = 4.905 Å), and is 6.8 Å thick, with its lowest 39% of atoms held and Si outermost. In rev-vdW-DF2 it had the lowest surface energy of 18 endings of 3 low-index faces that aren't polar, each in its smallest cell, at chemical potentials midway between those of the film's equilibria with its two neighbouring solids. In rev-vdW-DF2's tests of this slab with Cl, CO and an adatom, a finer k-mesh than the energies' moved an energy of adsorption by up to 0.01 eV (0.7%), a wider cell (where the site was the same) by 0.010 eV (0.5%), and more held layers by 0.11 eV (5.8%), where the percentages are of those energies' mean size.", "method": "Plane-wave PAW DFT in our DFT code. rev-vdW-DF2 made the structures and vibrations, from starts that learned potentials proposed, and r²SCAN+rVV10, optB88-vdW and RPBE are single points on those structures. optB88-vdW is close kin to rev-vdW-DF2, so their agreement shows little, and RPBE has no dispersion, so it binds large fragments too weakly. A star marks what is adsorbed. Each fragment is alone in its cell on a clean face, where a film that grows is crowded and rough. Energies are electronic, with no zero-point energy unless they say so. The slab is Mo30Si24, with its lowest 21 atoms held, in a cell of 1.01 nm² by 22.5 Å, with a dipole correction. Its k-mesh is 2×2 shifted for structures and 3×3 for energies, which are extrapolated from a Gaussian smearing of 0.2 eV. Each energy had a search for lower electronic states. rev-vdW-DF2's also tested for a magnet, and the other methods have spin only where it found one. Wavenumbers are with the slab held still, so by the reduced mass the stretch of a bond to one of its atoms is too low, by up to about half where that atom is much the lighter. Reactants and products are each at their lowest found, and apart, from runs that aren't among those timed here. Atoms count as bonded within 1.22 times the sum of their covalent radii plus 0.1 Å, and hollows of different stacking aren't told apart.", "search": "The learned potential PET-MAD began 18 scans and 40 guesses with the bonds half made, and refined the lowest, which it also tried at 24 other places. Another learned potential climbed from 32 copies of the lowest tops. DFT tried 3 of the lowest paths, and a lower one may exist. Moves between sites and conformers are taken to be faster than the step. One calculator jumped between all these structures, which is the likely cause of any warning on its trajectory's energy.", "known_errors": ["Against 15 barriers of small molecules on Ru, Rh, Ir and NiAl, derived from measurements (three are those of functionals that match molecular beams, one of them RPBE), the mean absolute error was 0.41 eV (46% of the mean size) in rev-vdW-DF2, 0.50 (55%) in r²SCAN+rVV10, 0.35 (39%) in optB88-vdW and 0.16 (18%) in RPBE. On average rev-vdW-DF2 put the 7 from the gas 0.56 eV (77%) too low, the 5 splittings on the surface 0.29 eV (31%) too low and the 3 recombinations 0.28 eV (22%) too high. In rev-vdW-DF2, 29 differences between them of over 0.2 eV (0.87 on average) were 58% off, and 86% had the right sign. So rev-vdW-DF2 missed our pass mark (0.2 eV and 25%, with differences under 50% off and 85% right in sign). RPBE met it. Trends between faces are barely tested. No measured case had a halogen, a precursor or a large ligand, or was on Mo or a silicide.", "A random 162 steps were searched again on PET-MAD alone, about three times as hard and from another seed. In rev-vdW-DF2 its top was over 0.1 eV lower (about 14% of a typical barrier) in 24, and that much higher in 11. Only 10 of the lower ones were converged saddles that lead to the products, and those were at most 0.5 eV lower.", "As a test of the program alone, VASP made r²SCAN+rVV10 single points on the same structures for 1099 steps of smaller fragments without spin. Its barriers differed from our DFT code's by a mean 0.004 eV (0.6% of their mean size), and by at most 0.03."], "outcome": "The top is a saddle that was converged on DFT's forces, with a negative curvature along its mode. DFT relaxations from its two sides gave the structures before and after it. Those could stop at 0.05 eV/Å, so either may be a shelf and no true minimum.", "top_above_the_reactants_eV": {"rev-vdW-DF2": 0.59, "r²SCAN+rVV10": 0.61, "optB88-vdW": 0.61, "RPBE": 0.49, "range": "0.12 eV, 21% of their mean size (0.02 eV without RPBE)"}, "reaction_energy_eV": {"rev-vdW-DF2": 0.13, "r²SCAN+rVV10": 0.15, "optB88-vdW": 0.13, "RPBE": -0.02, "range": "0.17 eV, 158% of their mean size (0.02 eV without RPBE)", "signs": "too near zero to tell"}, "rates": {"about": "By transition-state theory, at kT/h over the highest in free energy of the top and the two sides, with no tunnelling, diffusion or count of equivalent paths. Where two fragments meet, a constant is per site, and is to be multiplied by both coverages. The adsorbate's atoms vibrate harmonically on a rigid slab, with imaginary modes and those under 50 cm⁻¹ raised to that, which understates the entropy of what is loosely bound.", "°C": [200, 300, 400], "forward": {"rev-vdW-DF2_zero_point_change_to_the_top_eV": -0.03, "rev-vdW-DF2_prefactor_over_the_top_at_300_°C_per_s": "5.0e+12", "log10_rate_constant_per_s": {"rev-vdW-DF2": [6.7, 7.8, 8.5], "r²SCAN+rVV10": [6.4, 7.6, 8.4], "optB88-vdW": [6.5, 7.6, 8.4], "RPBE": [7.8, 8.7, 9.3], "range": [1.4, 1.1, 0.9], "range_without_RPBE": [0.3, 0.2, 0.1]}}, "backward": {"rev-vdW-DF2_zero_point_change_to_the_top_eV": -0.01, "rev-vdW-DF2_prefactor_over_the_top_at_300_°C_per_s": "2.3e+12", "log10_rate_constant_per_s": {"rev-vdW-DF2": [7.5, 8.4, 9.0], "r²SCAN+rVV10": [7.5, 8.3, 9.0], "optB88-vdW": [7.3, 8.2, 8.9], "RPBE": [7.1, 8.0, 8.7], "range": [0.4, 0.4, 0.3], "range_without_RPBE": [0.2, 0.2, 0.1]}}}, "in_rev-vdW-DF2": {"apart": {"SiClF2*": "Si to 1 Mo; Cl to 1 Mo", "F*": "F to 1 Si", "SiClF*": "Si to 2 Mo"}, "along_the_path": {"before": {"eV_against_the_top_on_the_structures_mesh": -0.57, "parting_F1–Si2_Å": 1.61, "bonded": "Si to 1 Mo; Cl to 1 Mo"}, "top": {"eV_against_the_top_on_the_structures_mesh": 0.0, "parting_F1–Si2_Å": 2.07, "bonded": "F to 1 Si; Si to 1 Mo and 1 Si"}, "after": {"eV_against_the_top_on_the_structures_mesh": -0.54, "parting_F1–Si2_Å": 3.77, "bonded": "F to 1 Si; Si to 2 Mo"}}, "at_the_top": {"bonds_to_the_slab_Å": {"F1–Si(s)": [1.78], "Si2–Mo(s)": [2.43], "Si2–Si(s)": [2.85]}, "own_bonds_Å": {"F1–Si2": 2.07, "Si2–F3": 1.6, "Si2–Cl4": 2.07}, "bader_charge_e": -0.71, "bader_charges_e": {"F1": -0.89, "Si2": 1.76, "F3": -0.85, "Cl4": -0.73}, "work_function_eV": {"clean": 4.92, "with_it": 5.26}, "d_band_centre_of_the_bonded_atoms_when_clean_eV": -0.32, "largest_move_of_a_slab_atom_Å": 0.13, "wavenumbers_cm-1": "101i 42 63 99 123 177 201 243 298 448 524 844", "structure_Å": "F1 0.00 0.00 1.77; Si2 -1.87 -0.85 1.51; F3 -2.55 0.02 2.66; Cl4 -1.36 -2.59 2.51; Si(s) 0.32 0.20 0.03; Mo(s) -2.04 -0.45 -0.88"}}, "run_times": ["a search for a fragment's poses with the learned potential PET-MAD (58 atoms): 402 s on 16 vCPUs (AMD EPYC).", "a search for a step's saddles with the learned potential PET-MAD (58 atoms): 847 s on 16 vCPUs (Intel Xeon).", "rev-vdW-DF2 search for a saddle and its ends in our DFT code, with the learned potential PET-MAD choosing the steps, 2 runs (58 atoms): 259 to 613 s each on 16 vCPUs (AMD EPYC).", "rev-vdW-DF2 relaxation of a slab in our DFT code (54 atoms): 20 s on 16 vCPUs (AMD EPYC).", "rev-vdW-DF2 single point on a slab in our DFT code, with a search for lower electronic states, 3 runs (54 to 58 atoms): 14 to 216 s each on 16 vCPUs (AMD EPYC, Intel Xeon).", "r²SCAN+rVV10 single point on a slab in our DFT code, with a search for lower electronic states, 2 runs (54 to 58 atoms): 105 to 153 s each on 16 vCPUs (Intel Xeon).", "optB88-vdW single point on a slab in our DFT code, with a search for lower electronic states, 2 runs (54 to 58 atoms): 19 to 47 s each on 16 vCPUs (AMD EPYC, Intel Xeon).", "RPBE single point on a slab in our DFT code, with a search for lower electronic states, 2 runs (54 to 58 atoms): 16 to 24 s each on 16 vCPUs (AMD EPYC).", "searches for saddles and their ends with a learned potential, and not DFT (58 atoms): 11 s on one shared H100.", "rev-vdW-DF2 force constants of an adsorbate by finite differences in our DFT code (58 atoms): 372 s on 16 vCPUs (Intel Xeon)."]}